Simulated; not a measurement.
{"formula": "Ta3Te4", "space_group": "C2/m", "property": "surface energy and work function", "of": {"face": "(6 0 -1)", "terminations": ["Ta, with half a plane of Te at 0.37 Å, Ta at 2.02 Å, half a plane of Te at 2.17 Å and Ta at 2.51 Å beneath it as cut", "half a plane of Te, with Ta at 1.66 Å, half a plane of Te at 1.81 Å and 2 Te at 2.49 Å beneath it as cut"]}, "method": {"name": "r²SCAN on a slab", "program": "dft", "known_error": "In our r²SCAN tests on four faces of Fe and Ni, work functions were 0.25 to 1.0 eV too low, and Fe's mean surface energy matched measurement; other magnets' are untested."}, "notes": ["The slab was started in the crystal's magnetic order, and no other was tried at the face.", "The surface stress is rough: in our test on one face of a metal, it went from 0.8 to 1.9 N/m with the mesh and the thickness.", "The moments are sizes, for each element's outermost atoms, however deep those lie. Each is within a sphere whose radius is about 0.4 of its atom's shortest bond, so a change in that bond at the face changes the value by that alone.", "The cut isn't flat, but goes round some atoms.", "The cut breaks 11.9 Ta–Te (2.77 to 3.13 Å) and 3.0 Ta–Ta (3.57 Å) bonds per nm², for the two new faces together.", "The slab's two sides differ, so its energy and stress are their means, and any pair of numbers is in the order of the terminations.", "The slab is bare and stoichiometric. A learned potential (PET-OMat) chose its cut and starting positions, from which r²SCAN relaxed it, with its middle held. A reconstruction may have been missed, and no other thickness was tried.", "The values leave out spin–orbit coupling.", "The remaining notes are on the crystal's structure and ground state.", "The magnetic orders were compared without spin–orbit coupling, which is strong on Ta, and can change which is lowest."], "caution": "Some of these results are doubtful; see the notes after them.", "structure": {"cell": {"a": 15.066, "b": 3.621, "c": 6.814, "beta": 114.56}, "sites": [["Ta", "2a", 0, 0, 0], ["Ta", "4i", 0.2551, 0, 0.3374], ["Te", "4i", 0.0987, 0, 0.4463], ["Te", "4i", 0.3598, 0, 0.026]], "relaxed_in": "r²SCAN", "starting_structure": "a guess, made by putting other elements into a known structure and scaling its cell", "slab": {"atoms": 70, "thickness_A": 12.5, "surface_cell": {"a": 7.24, "b": 18.71, "gamma": 84.5}}}, "values": {"mean_surface_energy_J_per_m2": 0.38, "work_function_eV": [4.08, 4.77], "mean_tensile_surface_stress_averaged_over_directions_N_per_m": 0.0, "outer_atoms_move_out_from_slab_middle_A": [{"Ta": -0.41}, {"Te": 0.03}], "moment_within_spheres_of_topmost_atoms_μB": [{"Ta": 0.01}, {"Ta": 0.01}], "their_moment_within_spheres_in_the_crystal_μB": [{"Ta": 0.6}, {"Ta": 0.0}]}, "ground_state": {"method": "r²SCAN", "program": "dft", "energy_above_hull_meV_per_atom": 140, "magnetic_order": "antiferromagnetic"}, "notes_on_the_results": {"notes": ["Relaxing forms new Ta–Ta bonds of 2.53 Å in place of severed ones.", "It moves Ta atoms by up to 2.9 Å, so the values are of a face that has rearranged, and may no longer end as it was cut.", "Relaxed in a learned potential, the crystal itself gains a little by distorting, which may have lowered this surface energy by up to 0.03 J/m².", "The atoms of so soft a crystal can stay where the learned potential left them, with forces under the limit, so the outer atoms' moves are unsure.", "The remaining notes are on the crystal's structure and ground state.", "Another structure of this formula, one built by analogy with a form of Nb₃Te₄, in space group P6_3/m, lies 78 meV per atom below the crystal.", "Only some starts reach its moments, and DFT often gives such a metal moments that the real one lacks, so this one's may not be real."]}, "run_times": {"this_property": ["The learned potential PET-OMat, first guess at the structure, which DFT may not use (14 atoms): 11 s on 4 vCPUs (AMD EPYC).", "The learned potential PET-OMat, screening and relaxations of candidate slabs, 4 runs (at most 96 atoms): from 82 s (1 face) to 6.8 min (15 faces) on 16 vCPUs, summing to 13 min.", "r²SCAN relaxation in a fixed cell, 6 runs (spin-polarised, cell with vacuum): from 2.4 min (28 atoms, 30 k-points, 6 steps) to 55 min (56 atoms, 16 k-points, 42 steps) on 16 vCPUs (AMD EPYC), summing to 93 min.", "r²SCAN single point, 9 runs: from 68 s (14 atoms, 616 k-points, spin-polarised) to 11 min (70 atoms, 24 k-points, spin-polarised, cell with vacuum) on 16 vCPUs (AMD EPYC), summing to 37 min.", "Together these used 38 vCPU-hours.", "These runs were for 5 cuts of its faces together."]}}